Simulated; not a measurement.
{"formula": "CaTi3O7", "space_group": "Pnma", "property": "dielectric response", "method": {"name": "r²SCAN perturbation theory, at 0 K", "program": "dft", "known_error": "In our tests against measurements, in r²SCAN, electronic permittivities under 5, in transition metals' compounds, were typically 10% off (4 crystals), and static ones under 20 were 4% off (85, mostly measured at room temperature)."}, "notes": ["The indices and the reflectance, at normal incidence, hold well below the gap and above the vibrations, and the polarisability is by Clausius and Mossotti's relation. A single permittivity is a mean over directions, and the single index and the reflectance follow from the mean electronic permittivity. The principal indices are listed lowest first, and the birefringence is their spread.", "Tensors have x along a and y in the plane of a and b, and a Born tensor is that of the atom at its site's listed position, with a row for each direction of the field. An element's sites are numbered in the structure's order.", "The listed frequencies are harmonic, at Γ and transverse, with each degenerate set given once. Stability away from Γ wasn't calculated.", "The remaining notes are on the crystal's structure and ground state.", "In a wide-gap oxide of Ti, V, Nb, Ta, Mo or W, the gap in r²SCAN is typically 0 to 15% below the measured edge of absorption, by our tests."], "structure": {"cell": {"a": 10.282, "b": 10.553, "c": 5.375}, "sites": [["Ca", "4c", 0.0783, 0.25, 0.1924], ["Ti", "4c", 0.2939, 0.25, 0.7075], ["Ti", "8d", 0.1859, 0.5211, 0.7163], ["O", "4c", 0.4564, 0.25, 0.6892], ["O", "8d", 0.0314, 0.5667, 0.7351], ["O", "8d", 0.227, 0.1209, 0.4741], ["O", "8d", 0.2326, 0.1206, 0.9516]], "relaxed_in": "r²SCAN", "starting_structure": "a calculated one from the Materials Project"}, "values": {"static_permittivity": 9.96, "electronic_permittivity": 3.73, "ionic_permittivity": 6.23, "refractive_index": 1.93, "principal_refractive_indices": [1.905, 1.944, 1.946], "birefringence": 0.042, "reflectance_below_the_gap": 0.101, "electronic_polarisability_Å3_per_formula_unit": 16.6, "static_permittivity_tensor": [[7.56, 0, 0], [0, 10.7, 0], [0, 0, 11.6]], "electronic_permittivity_tensor": [[3.63, 0, 0], [0, 3.79, 0], [0, 0, 3.78]], "born_charges_e": [{"site": "Ca", "mean": 2.66, "tensor": [[2.97, 0, 0.12], [0, 2.76, 0], [0.07, 0, 2.24]]}, {"site": "Ti1", "mean": 4.02, "tensor": [[3.1, 0, -0.06], [0, 5.15, 0], [-0.16, 0, 3.82]]}, {"site": "Ti2", "mean": 3.81, "tensor": [[3.53, -0.08, -0.04], [-0.31, 3.49, 0.07], [-0.07, 0.06, 4.41]]}, {"site": "O1", "mean": -1.57, "tensor": [[-2.66, 0, 0.27], [0, -0.91, 0], [0.3, 0, -1.13]]}, {"site": "O2", "mean": -1.65, "tensor": [[-2.72, 0.57, 0.1], [0.82, -1.32, -0.12], [0.14, -0.14, -0.9]]}, {"site": "O3", "mean": -2.36, "tensor": [[-1.27, -0.08, 0.18], [-0.2, -2.85, -0.44], [0.37, -0.52, -2.95]]}, {"site": "O4", "mean": -2.36, "tensor": [[-1.25, 0.02, -0.21], [-0.14, -2.81, 0.38], [-0.39, 0.61, -3.03]]}], "infrared_active_frequencies_cm-1": [100, 120, 143, 158, 160, 161, 171, 173, 177, 193, 197, 216, 225, 227, 240, 280, 283, 301, 302, 308, 309, 314, 318, 338, 357, 379, 391, 413, 420, 428, 438, 451, 492, 501, 504, 514, 548, 565, 597, 650, 673, 714, 732, 905, 916, 919, 948, 1033], "permittivity_that_each_adds": [0.04, 0.17, 0.0, 0.01, 0.0, 0.09, 0.14, 0.17, 0.04, 0.18, 0.04, 0.02, 0.47, 0.02, 0.14, 0.0, 0.02, 0.01, 0.02, 0.01, 0.1, 0.0, 0.03, 0.02, 0.23, 1.21, 0.06, 0.0, 1.05, 0.01, 0.0, 0.44, 0.02, 0.15, 0.26, 0.71, 0.01, 0.0, 0.0, 0.0, 0.04, 0.0, 0.02, 0.06, 0.0, 0.04, 0.19, 0.0], "other_optical_frequencies_cm-1": [69, 70, 94, 100, 108, 111, 113, 118, 131, 136, 150, 162, 163, 173, 180, 189, 191, 191, 194, 202, 214, 214, 219, 223, 236, 239, 240, 240, 279, 281, 283, 286, 291, 305, 307, 307, 319, 329, 329, 331, 334, 342, 350, 350, 351, 354, 358, 372, 376, 388, 390, 410, 412, 419, 426, 436, 451, 475, 476, 489, 502, 503, 515, 522, 535, 548, 563, 598, 634, 664, 682, 703, 727, 728, 894, 929, 950, 953, 971, 974, 994], "highest_polar_longitudinal_frequency_cm-1": 1041}, "ground_state": {"method": "r²SCAN", "program": "dft", "energy_above_hull_meV_per_atom": 92, "magnetic_order": "none"}, "notes_on_the_results": {"notes": ["Of the 6.23 that the ions add to the mean permittivity, 1.21 comes from the vibration at 379 cm⁻¹ (kinetic energy 49% O and 49% Ti), 1.05 from that at 420 cm⁻¹ (74% O and 26% Ti) and 0.71 from that at 514 cm⁻¹ (89% O and 11% Ti). The lowest vibration that adds 0.1 or more is at 120 cm⁻¹ (51% O, 35% Ti and 14% Ca), and adds 0.17. The polar vibrations' mean frequency, weighted by what each adds and taken over inverse squares, is 294 cm⁻¹. That leaves out those under 120 cm⁻¹, which together add only 0.04.", "The lowest optical vibration's kinetic energy is 55% Ti and 35% O, and the highest one's 74% O and 25% Ti.", "The structure's symmetry forbids piezoelectricity."]}, "run_times": {"this_property": ["r²SCAN DFPT Γ-point phonons, permittivity and Born charges with their ground state (44 atoms, 24 k-points, further k-points of its own for the field's response): 9 s on one H100 GPU."]}}